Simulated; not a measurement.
{"series": "Knocking atoms off bare monoclinic HfO₂(-111), then modified (added HBr: 1 in the cell, or 0.8 per nm²), along the normal", "what_changes": "the kicked atoms", "about": "These values are gathered from the members' own records, and the series may have further members that aren't given here. A pair of members is compared in the methods that have both. The methods disagree on it if two put it in opposite orders, each by more than any stated margin, and it's otherwise too close to tell if one is within that margin. Signs are counted likewise. A percentage is null where the mean size is within the margin. Agreement between methods doesn't show that they're right.", "quantities": [{"quantity": "the least kick that takes it off, in eV", "methods_and_checks": ["Molecular dynamics in r²SCAN in VASP, on few k-points, with each threshold found to within 3%. Where surfaces are compared, each has one site, chosen for its few bonds to the host, and beside a foreign atom if any is. It needn't be the easiest site. A group's atoms all get the same velocity, and the threshold for a recoil of just one of them could be quite different. A sample was searched again in other functionals. Three thresholds in r²SCAN were checked against electron-beam damage. A threshold's largest part is the energy to free an atom, which was checked by 24 elements' cohesive energies, without zero-point or spin–orbit terms. In r²SCAN those are a mean of 0.36 eV (6%) off, and the differences between elements 0.51 eV (25%), of which 94% have the right sign. The three thresholds meet the marks that were set beforehand, and those differences miss theirs, of 20%. Neither check has a surface of this sort, so it's unchecked."], "members": [{"member": "Br from atom 109, with 3 bonds to Hf", "note": "Its own record lists doubts.", "r²SCAN": 5.49, "PBEsol": 5.28, "RPBE": 4.72}, {"member": "H from atom 108, with 1 bond to O", "r²SCAN": 5.56, "PBEsol": 5.7, "RPBE": 5.23}, {"member": "Hf from atom 97, with 7 bonds to Br and O", "note": "HfBrO leaves.", "r²SCAN": 17.2}, {"member": "HfBr from atom 97, with 8 bonds to Hf and O", "note": "HfBrO₂ leaves. Its own record lists doubts.", "r²SCAN": 22.3}, {"member": "OH from atom 106, with 2 bonds to Hf", "r²SCAN": 7.3}], "agreement": {"margin": 0.3, "all methods": {"on_each_member's_sign": {"agree": 2, "disagree": 0}, "on_each_pair's_order": {"agree": 0, "disagree": 0, "too_close_to_tell": 1}}, "PBEsol against r²SCAN": {"on_each_member's_sign": {"agree": 2, "disagree": 0}, "on_each_pair's_order": {"agree": 0, "disagree": 0, "too_close_to_tell": 1}, "mean_difference": -0.035, "mean_absolute_difference_as_percent_of_the_mean_size": 3.2, "mean_absolute_difference_in_changes_between_members_as_percent_of_their_mean_size": null}, "RPBE against r²SCAN": {"on_each_member's_sign": {"agree": 2, "disagree": 0}, "on_each_pair's_order": {"agree": 0, "disagree": 0, "too_close_to_tell": 1}, "mean_difference": -0.55, "mean_absolute_difference_as_percent_of_the_mean_size": 10.0, "mean_absolute_difference_in_changes_between_members_as_percent_of_their_mean_size": null}}}, {"quantity": "the frozen removal energy, in eV", "methods_and_checks": ["In VASP, on few k-points. The energy to take the kicked atoms far away with every atom frozen, theirs and the slab's, as single points on the r²SCAN structure. The slab and the free atoms are each neutral, and each the lowest that a few starting spins led to. The other methods start from r²SCAN's electronic states, and only rVV10 has long-range dispersion. Nothing relaxes, so it's more than a desorption energy. It can't be measured."], "members": [{"member": "Br from atom 109, with 3 bonds to Hf", "note": "Its own record lists doubts.", "r²SCAN": 5.05, "r²SCAN+rVV10": 5.2, "PBEsol": 5.07, "RPBE": 4.48, "HSE06": 4.9}, {"member": "H from atom 108, with 1 bond to O", "r²SCAN": 5.19, "r²SCAN+rVV10": 5.22, "PBEsol": 5.29, "RPBE": 4.86, "HSE06": 5.28}, {"member": "Hf from atom 97, with 7 bonds to Br and O", "r²SCAN": 24.66, "r²SCAN+rVV10": 24.99, "PBEsol": 24.59, "RPBE": 22.27, "HSE06": 24.75}, {"member": "HfBr from atom 97, with 8 bonds to Hf and O", "note": "Its own record lists doubts.", "r²SCAN": 23.8, "r²SCAN+rVV10": 24.28, "PBEsol": 23.64, "RPBE": 20.99, "HSE06": 23.85}, {"member": "OH from atom 106, with 2 bonds to Hf", "r²SCAN": 6.45, "r²SCAN+rVV10": 6.56, "PBEsol": 6.7, "RPBE": 5.83, "HSE06": 6.3}], "agreement": {"margin": 0.1, "all methods": {"on_each_member's_sign": {"agree": 5, "disagree": 0}, "on_each_pair's_order": {"agree": 9, "disagree": 0, "too_close_to_tell": 1}}, "r²SCAN+rVV10 against r²SCAN": {"on_each_member's_sign": {"agree": 5, "disagree": 0}, "on_each_pair's_order": {"agree": 9, "disagree": 0, "too_close_to_tell": 1}, "mean_difference": 0.22, "mean_absolute_difference_as_percent_of_the_mean_size": 1.7, "mean_absolute_difference_in_changes_between_members_as_percent_of_their_mean_size": 1.9}, "PBEsol against r²SCAN": {"on_each_member's_sign": {"agree": 5, "disagree": 0}, "on_each_pair's_order": {"agree": 10, "disagree": 0}, "mean_difference": 0.028, "mean_absolute_difference_as_percent_of_the_mean_size": 0.9, "mean_absolute_difference_in_changes_between_members_as_percent_of_their_mean_size": 1.7}, "RPBE against r²SCAN": {"on_each_member's_sign": {"agree": 5, "disagree": 0}, "on_each_pair's_order": {"agree": 10, "disagree": 0}, "mean_difference": -1.34, "mean_absolute_difference_as_percent_of_the_mean_size": 10.3, "mean_absolute_difference_in_changes_between_members_as_percent_of_their_mean_size": 11.7}, "HSE06 against r²SCAN": {"on_each_member's_sign": {"agree": 5, "disagree": 0}, "on_each_pair's_order": {"agree": 10, "disagree": 0}, "mean_difference": -0.014, "mean_absolute_difference_as_percent_of_the_mean_size": 0.8, "mean_absolute_difference_in_changes_between_members_as_percent_of_their_mean_size": 1.2}}}]}